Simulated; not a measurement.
{"formula": "NaSc2PaS6", "space_group": "R3", "property": "refractive index and optical absorption", "method": {"name": "r²SCAN by independent particles, moved to HSE06's gap, without excitons, local fields, phonons or spin–orbit coupling", "program": "dft", "known_error": "In our tests on 54 crystals with direct gaps over 1.2 eV, it missed the refractive index measured below the gap by 3% on average, while Abbe numbers were about a quarter too high, and absorption near the edge was often only half the measured."}, "notes": ["If p, d or f levels of Pa form a band edge, spin–orbit coupling mixes them, which can brighten a weak or forbidden transition, though not one that parity forbids. r²SCAN misplaces the f levels of Pa, so the transitions from or to them are unreliable.", "The onsets share the error of HSE06's gap. In our three tests on gaps that end in an empty f level, HSE06 without spin–orbit coupling lay 0 to 1.1 eV above the measured optical gap.", "Coordinates of k are in the reciprocal axes of the conventional cell.", "The remaining notes are on the crystal's structure and ground state.", "Few compounds of Pa have been made, so a missing competing phase is likelier than usual.", "The gap in r²SCAN is typically 20 to 30% too narrow, by our tests.", "With spin–orbit coupling a gap in r²SCAN is usually too narrow, so it needn't be nearer the real one than the gap without."], "caution": "Some of these results are doubtful; see the notes after them.", "structure": {"cell": {"a": 6.689, "c": 17.936}, "sites": [["Na", "3a", 0, 0, 0], ["Sc", "3a", 0, 0, 0.2052], ["Sc", "3a", 0, 0, 0.7133], ["Pa", "3a", 0, 0, 0.5173], ["S", "9b", 0.0272, 0.3455, 0.7841], ["S", "9b", 0.0659, 0.7163, 0.2819]], "relaxed_in": "r²SCAN", "starting_structure": "a calculated one from the Alexandria database"}, "values": {"refractive_index_at_long_wavelengths": 2.51, "electronic_permittivity": 6.29, "refractive_index_at_589_nm": 2.72, "refractive_index_at_589_nm_by_polarisation": {"across c": 2.73, "along c": 2.71}, "birefringence_at_long_wavelengths": 0.011, "birefringence_at_589_nm": 0.015, "abbe_number": 8.1, "onset_of_direct_absorption_at_1_per_μm_eV": 3.06, "onset_above_band_gap_eV": 0.09, "onset_of_direct_absorption_at_10_per_μm_eV": 3.29, "direct_absorption_at_589_nm_per_μm": 0, "efficiency_of_an_ideal_solar_cell_0.5_μm_thick_by_direct_absorption_percent": 3.8}, "ground_state": {"method": "r²SCAN", "program": "dft", "energy_above_hull_meV_per_atom": 52, "magnetic_order": "none"}, "notes_on_the_results": {"notes": ["Every transition is moved up by 0.90 eV, which makes the least direct gap 3.03 eV, as in HSE06. The band gap in HSE06 is 2.97 eV, and without phonons nothing is absorbed between the two.", "The transition across r²SCAN's least direct gap, at the zone-boundary point k = (0.5, 0, 0.5), is weak: its Kane energy 2|p|²/m is 0.03 eV, as a mean over polarisations (0.04 across c and 0.00 along c). The first transition at that point whose mean Kane energy is 1 eV or more lies 1.78 eV higher.", "The polarisations' onsets lie close together: their spread, from where one reaches 1 per μm to where all do, is 0.03 eV.", "Up to 10 eV, the mean ε₂, smoothed by 0.1 eV, has peaks of 8.7 at 3.7 eV, 8.0 at 4.7 eV, 5.8 at 6.1 eV and 5.2 at 9.0 eV.", "Sunlight (AM1.5G) offers 2.0 mA/cm² above the band gap of 2.97 eV, of which a film 500 nm thick on a mirror, with no reflection at its front, absorbs 1.6 by direct transitions. With only the radiative loss of a perfect absorber with that gap, a film's efficiency would be 3.8%.", "Spin–orbit coupling, which is left out, narrows the least direct gap by 0.09 eV, and may move the onsets by as much."]}, "run_times": {"this_property": ["HSE06 single point with band energies (10 atoms, 50 k-points, bands at 5 k-points): 2.2 min on 16 vCPUs (Intel Xeon).", "r²SCAN single point with independent-particle optics (10 atoms, 98 k-points, 106 bands, k·p interpolation between the k-points): 69 s on 4 vCPUs (Intel Xeon).", "r²SCAN single point with independent-particle optics (10 atoms, 98 k-points, 1 k-point for the optics, 40 empty bands): 35 s on 4 vCPUs (Intel Xeon).", "Together these used 42 vCPU-minutes."]}}